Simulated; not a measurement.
{"formula": "LiGe", "space_group": "I4_1/a", "property": "surface energy and work function", "of": {"face": "(1 0 1)", "terminations": ["Ge, with 2 Li at 0.28 Å beneath it as cut", "Li, with Li at 0.18 Å, Ge at 0.66 Å and Ge at 0.93 Å beneath it as cut"]}, "method": {"name": "r²SCAN on a slab", "program": "dft", "known_error": "In our r²SCAN tests, work functions were 0.2 eV too low on average and up to 0.7 (37 faces of 16 crystals), and five elements' mean surface energies within 21% of measurement; compounds' are untested."}, "notes": ["The surface stress is rough: in our test on one face of a metal, it went from 0.8 to 1.9 N/m with the mesh and the thickness.", "The slab's two sides differ, so its energy and stress are their means, and any pair of numbers is in the order of the terminations.", "The slab is bare and stoichiometric. A learned potential (PET-OMat) chose its cut and starting positions, from which r²SCAN relaxed it, with its middle held. A reconstruction may have been missed, and no other thickness was tried."], "caution": "Some of these results are doubtful; see the notes after them.", "structure": {"origin_choice": 2, "cell": {"a": 9.741, "c": 5.757}, "sites": [["Li", "16f", 0.0796, 0.115, 0.428], ["Ge", "16f", 0.1072, 0.0516, 0.891]], "relaxed_in": "r²SCAN", "starting_structure": "a measured one from the Crystallography Open Database", "slab": {"atoms": 48, "thickness_A": 14.9, "surface_cell": {"a": 7.46, "b": 7.46, "gamma": 81.5}}}, "values": {"mean_surface_energy_J_per_m2": 0.67, "work_function_eV": [4.1, 3.58], "mean_tensile_surface_stress_averaged_over_directions_N_per_m": 0.6, "outer_atoms_move_out_from_slab_middle_A": [{"Ge": 0.06}, {"Li": -0.25}]}, "ground_state": {"method": "r²SCAN", "program": "dft", "energy_above_hull_meV_per_atom": 0, "magnetic_order": "none"}, "notes_on_the_results": {"notes": ["Relaxing moves Li atoms by up to 1.1 Å, so the values are of a face that has rearranged, and may no longer end as it was cut.", "The cut breaks 25.4 Li–Ge (2.75 to 3.05 Å), 5.4 Li–Li (2.85 to 3.05 Å) and 3.6 Ge–Ge (2.54 Å) bonds per nm², besides 14.5 Li–Li (3.13 to 3.18 Å) and 3.6 Li–Ge (3.16 Å) contacts, for the two new faces together.", "Another cut of this face gives 0.69 J/m², as the mean of its two sides."]}, "run_times": {"this_property": ["The learned potential PET-OMat, first guess at the structure, which DFT may not use (16 atoms): 17 s on 4 vCPUs (AMD EPYC).", "The learned potential PET-OMat, screening and relaxations of candidate slabs, 3 runs (at most 112 atoms): from 82 s (1 face) to 4.5 min (14 faces) on 16 vCPUs (AMD EPYC), summing to 7.8 min.", "r²SCAN relaxation in a fixed cell, 4 runs (cell with vacuum): from 54 s (32 atoms, 49 k-points, 7 steps) to 4.1 min (96 atoms, 15 k-points, 7 steps) on 16 vCPUs (AMD EPYC), summing to 7.4 min.", "r²SCAN single point, 8 runs: from 22 s (16 atoms, 10×10×10 k-mesh) to 3.6 min (96 atoms, 32 k-points, cell with vacuum) on 16 vCPUs (AMD EPYC), summing to 10 min.", "Together these used 6.8 vCPU-hours.", "These runs were for 4 cuts of its faces together."]}}